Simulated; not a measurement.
{"formula": "IrSi3P3", "space_group": "P1", "property": "band gap under pressure", "method": {"name": "r²SCAN, from cells of slightly less and more volume with the shape and atoms relaxed, at 0 K", "program": "dft", "known_error": "In our tests of r²SCAN on nine mostly stiff crystals without moments, the gap's dE/d ln V was on average 1.0 eV from the measured one and its dE/dP 7 meV per GPa, though a soft crystal's error per GPa can be many times that."}, "notes": ["The slopes leave out spin–orbit coupling, which can change them.", "The remaining notes are on the crystal's structure and ground state.", "The gap in r²SCAN is typically 20 to 30% too narrow, by our tests."], "caution": "Some of these results are doubtful; see the notes after them.", "values": {"gap_slope_with_pressure_meV_per_GPa": -3.1, "gap_slope_with_log_volume_eV": 0.46, "least_direct_gap_slope_with_log_volume_eV": -1.08, "hydrostatic_bulk_modulus_GPa": 145}, "structure": {"cell": {"a": 4.905, "b": 4.927, "c": 5.492, "alpha": 108.78, "beta": 108.03, "gamma": 95.23}, "sites": [["Ir", "1a", 0, 0, 0], ["Si", "1a", 0.2907, 0.8433, 0.3413], ["Si", "1a", 0.4159, 0.4029, 0.1381], ["Si", "1a", 0.5965, 0.5925, 0.8656], ["P", "1a", 0.1614, 0.7093, 0.6549], ["P", "1a", 0.7085, 0.1627, 0.6491], ["P", "1a", 0.8488, 0.2945, 0.3502]], "relaxed_in": "r²SCAN", "starting_structure": "a calculated one from the Materials Project"}, "ground_state": {"method": "r²SCAN", "program": "dft", "energy_above_hull_meV_per_atom": 114, "band_gap_eV": 1.13, "band_gap_with_spin_orbit_eV": 1.1, "magnetic_order": "none"}, "notes_on_the_results": {"notes": ["With 2% less and more volume (steps of 0.02 in ln V), and the shape and atoms relaxed, the pressure changes by +3.04 and −2.78 GPa, which is a bulk modulus of 145 GPa. Each 1% of volume changes a by 0.34%, b by 0.34% and c by 0.31%, and the angles too.", "The r²SCAN gap changes by −10 meV when squeezed and by +8 meV when stretched, so dE/d ln V is 0.46 eV and dE/dP is −3.1 meV per GPa.", "The least direct gap changes by +21 meV when squeezed and by −23 meV when stretched, so its dE/d ln V is −1.08 eV and its dE/dP is 7.4 meV per GPa.", "A slope of under 1 eV in the volume is within the method's error, so even its sign is unsure.", "The remaining notes are on the crystal's structure and ground state.", "The crystal lies 114 meV per atom above another structure of this formula, one from our own calculations in space group Cm."]}, "run_times": {"this_property": ["r²SCAN relaxation in a fixed cell, 9 runs (7 atoms, 336 k-points): from 13 s (3 steps) to 62 s (5 steps) on 16 vCPUs (Intel Xeon), summing to 4.0 min.", "r²SCAN single point with band energies, 3 runs (7 atoms, 96 k-points): from 18 s (bands at 127 k-points) to 25 s (bands at 126 k-points) on 4 vCPUs (Intel Xeon), summing to 61 s.", "Together these used 68 vCPU-minutes."]}}